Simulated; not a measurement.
{"formula": "Mn2(SO4)3", "space_group": "P2_1/c", "property": "Bader charges", "method": {"name": "r²SCAN+U (U = 1.7 eV on Mn), with Bader's analysis of the density", "program": "our DFT code", "known_error": "In our tests on over 100 crystals, our DFT code's and VASP's mean charges of an element differed by 0.01 e in the median, and by about 0.3 e at most, in perchlorates, where our DFT code's match a calculation with all the electrons."}, "notes": ["Sites are numbered by element in the order of the structure's list, and are given only where an element's atoms differ by 0.05 e or more.", "A Bader charge is not an oxidation state: in a salt it's usually smaller, and in an alloy it also counts how the atoms share the space.", "Our own script averages the atoms' charges, and gives any maximum of the density on a bond between two like atoms of a non-metal or metalloid to those atoms.", "The remaining notes are on the crystal's structure and ground state.", "In our tests on oxides, the gap in r²SCAN with a U missed measured ones by 0.5 eV on average, and was about as often too wide as too narrow.", "r²SCAN+U can choose the wrong magnetic order, or give one to a crystal that really has none."], "caution": "The crystal's structure or ground state is in some doubt; see the notes after the results.", "values": {"mean_charges_e": {"Mn": 1.99, "S": 4.12, "O": -1.36}, "charges_of_unlike_sites_e": {"O1": -1.34, "O2": -1.34, "O3": -1.4, "O4": -1.41, "O5": -1.34, "O6": -1.33, "O7": -1.36, "O8": -1.39, "O9": -1.39, "O10": -1.4, "O11": -1.34, "O12": -1.32}, "mean_basin_volumes_Å3": {"Mn": 8.0, "S": 3.4, "O": 14.9}}, "structure": {"cell": {"a": 8.485, "b": 8.523, "c": 14.023, "beta": 125.84}, "sites": [["Mn", "4e", 0.1282, 0.0297, 0.3834], ["Mn", "4e", 0.3682, 0.0324, 0.117], ["S", "4e", 0.0608, 0.7439, 0.5084], ["S", "4e", 0.2357, 0.1247, 0.8473], ["S", "4e", 0.4815, 0.6225, 0.8598], ["O", "4e", 0.0281, 0.6412, 0.9179], ["O", "4e", 0.0518, 0.0323, 0.784], ["O", "4e", 0.0731, 0.6798, 0.1054], ["O", "4e", 0.098, 0.1325, 0.0548], ["O", "4e", 0.1921, 0.2042, 0.3252], ["O", "4e", 0.2513, 0.6673, 0.5527], ["O", "4e", 0.3129, 0.0766, 0.5495], ["O", "4e", 0.3408, 0.0946, 0.9742], ["O", "4e", 0.3552, 0.0828, 0.8085], ["O", "4e", 0.3667, 0.6252, 0.906], ["O", "4e", 0.3951, 0.5078, 0.7624], ["O", "4e", 0.4847, 0.723, 0.3112]], "relaxed_in": "r²SCAN+U (U = 1.7 eV on Mn)", "starting_structure": "a calculated one from the Materials Project"}, "ground_state": {"method": "r²SCAN+U", "program": "our DFT code", "energy_above_hull_meV_per_atom": 0, "magnetic_order": "ferromagnetic", "kind_of_order_is_decided_in_this_method": false}, "notes_on_the_results": {"notes": ["The remaining notes are on the crystal's structure and ground state.", "The magnetic order is undecided, since the lowest states are too close to rank with confidence.", "The gap depends on the order: in r²SCAN+U and on the same k-points, another state, with opposed spins and no net moment, has a gap that is 0.20 eV wider."]}, "run_times": {"this_property": ["Our DFT code, r²SCAN+U single point with Bader charges (68 atoms, 64 k-points, spin-polarised): 5.0 min on 16 vCPUs (AMD EPYC)."]}}